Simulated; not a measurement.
{"formula": "KNa2IrO4", "space_group": "I-4", "property": "refractive index and optical absorption", "method": {"name": "r²SCAN by independent particles, moved to HSE06's gap, without excitons, local fields, phonons or spin–orbit coupling", "program": "dft", "known_error": "We have no test on magnets, and in our tests on 54 other crystals with direct gaps over 1.2 eV, it missed the refractive index measured below the gap by 3% on average."}, "notes": ["Spin–orbit coupling, which is left out, may change the gap and this spectrum.", "The onsets share the error of HSE06's gap. In our one test on a magnet of a 4d or 5d metal HSE06's gap was about 2 eV wider than the measured one, and in 44 magnetic insulators of 3d metals it missed by 0.7 eV on average.", "Coordinates of k are in the reciprocal axes of the conventional cell.", "The remaining notes are on the crystal's structure and ground state.", "The ground state's two gaps alone don't show whether spin–orbit coupling has inverted the bands.", "The magnetic orders were compared without spin–orbit coupling, which is strong on Ir, and can change which is lowest.", "r²SCAN can choose the wrong magnetic order, or give one to a crystal that really has none."], "caution": "Some of these results are doubtful; see the notes after them.", "structure": {"cell": {"a": 5.86, "c": 6.936}, "sites": [["K", "2a", 0, 0, 0], ["Na", "2b", 0, 0, 0.5], ["Na", "2c", 0, 0.5, 0.25], ["Ir", "2d", 0, 0.5, 0.75], ["O", "8g", 0.2057, 0.2613, 0.7355]], "relaxed_in": "r²SCAN", "starting_structure": "a calculated one from the Alexandria database"}, "values": {"refractive_index_at_long_wavelengths": 2.1, "electronic_permittivity": 4.43, "refractive_index_at_589_nm": 2.14, "refractive_index_at_589_nm_by_polarisation": {"across c": 2.35, "along c": 1.64}, "birefringence_at_long_wavelengths": 0.611, "birefringence_at_589_nm": 0.715, "abbe_number": null, "onset_of_direct_absorption_at_1_per_μm_eV": 1.49, "onset_above_band_gap_eV": 0.04, "onset_of_direct_absorption_at_10_per_μm_eV": 3.39, "direct_absorption_at_589_nm_per_μm": 3.2, "efficiency_of_an_ideal_solar_cell_0.5_μm_thick_by_direct_absorption_percent": 21.6}, "ground_state": {"method": "r²SCAN", "program": "dft", "energy_above_hull_meV_per_atom": 101, "magnetic_order": "ferromagnetic"}, "notes_on_the_results": {"notes": ["Every transition is moved up by 1.22 eV, which makes the least direct gap 1.47 eV, as in HSE06. The band gap in HSE06 is 1.45 eV, and without phonons nothing is absorbed between the two.", "The transition across r²SCAN's least direct gap, at the zone-boundary point k = (0, 0, 1), is weak: its Kane energy 2|p|²/m is 0.03 eV, as a mean over polarisations (0.04 across c and 0.00 along c). That is summed over the 2 transitions within about 0.03 eV of the lowest. The first transition at that point whose mean Kane energy is 1 eV or more lies 1.75 eV higher.", "Some polarisation reaches 1 per μm at 1.48 eV, and at 1.84 eV all of them do, a spread of 0.35 eV. By axis, it is first reached at 1.48 eV across c and 1.84 eV along c.", "Up to 8 eV, the mean ε₂, smoothed by 0.1 eV, has peaks of 0.58 at 2.0 eV, 9.8 at 3.9 eV and 4.5 at 5.2 eV.", "Light of 589 nm lies above the direct gap, so the index there is the real part of a complex one, which we haven't tested and which can change fast with the wavelength. The mean index rises by 0.0819 from 656 to 486 nm, for an Abbe number of 13.9, which doesn't count, since the crystal absorbs at or near those wavelengths.", "Sunlight (AM1.5G) offers 30.8 mA/cm² above the band gap of 1.45 eV, of which a film 500 nm thick on a mirror, with no reflection at its front, absorbs 20.5. With only the radiative loss of a perfect absorber with that gap, a film's efficiency would be 21.6%. That is as uncertain as the absorption near the edge.", "The shift exceeds the gap that it corrects, so the strength of the absorption near the edge is uncertain. Where that absorption is strong, the index is uncertain too, even at long wavelengths. In a magnet one shift for all transitions is crude, and those within an ion's own shell, which colour many such crystals, are missing. If p, d or f levels of Ir form a band edge, spin–orbit coupling mixes them, which can brighten a weak or forbidden transition, though not one that parity forbids, and can shrink the spread between polarisations.", "HSE06 can hold up moments and open a false gap in a compound of a 4d or 5d metal that is really a metal, as many ruthenates and molybdates are.", "The remaining notes are on the crystal's structure and ground state.", "Without a U, the gap in r²SCAN of a compound with moments on an open d shell can be several times too narrow."]}, "run_times": {"this_property": ["HSE06 single point (8 atoms, 4×4×4 k-mesh, spin-polarised): 24 s on 16 vCPUs (Intel Xeon).", "r²SCAN single point with independent-particle optics (8 atoms, 8×8×8 k-mesh, 66 bands, k·p interpolation between the k-points, spin-polarised): 2.5 min on 4 vCPUs (Intel Xeon).", "r²SCAN single point with independent-particle optics (8 atoms, 8×8×8 k-mesh, 1 k-point for the optics, 15 empty bands, spin-polarised): 96 s on 4 vCPUs (Intel Xeon).", "Together these used 23 vCPU-minutes."]}}